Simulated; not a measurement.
{"formula": "MoAlB", "space_group": "Cmcm", "property": "core-level binding energy in X-ray photoemission", "of": {"line": "Mo 3d5/2"}, "method": {"name": "HSE06 without the valence electrons' spin–orbit coupling, with a core electron lifted to the Fermi level on one atom in a supercell of 54 atoms, and the valence electrons relaxed (ΔSCF)", "program": "dft", "known_error": "In our tests without moments, this calculation in HSE06 put 15 measured lines of elements past Ti too low by 0.4 to 2.8 eV, so only differences between one element's crystals should be set against measurements."}, "notes": ["The energies are the calculation's own, with no measured line to set their scale. In the supercell, the DFT code's search for a lower state of the electrons was off. Satellites, vibrations and surfaces are left out."], "structure": {"cell": {"a": 3.203, "b": 13.976, "c": 3.098}, "sites": [["Mo", "4c", 0, 0.0893, 0.25], ["Al", "4c", 0, 0.3014, 0.25], ["B", "4c", 0, 0.4664, 0.25]], "relaxed_in": "r²SCAN", "starting_structure": "a measured one from the Crystallography Open Database"}, "values": {"binding_energy_from_the_fermi_level_eV": 226.83, "counted_from": "the Fermi level"}, "ground_state": {"method": "r²SCAN", "program": "dft", "energy_above_hull_meV_per_atom": 0, "magnetic_order": "none"}, "notes_on_the_results": {"notes": ["The same calculation in plain r²SCAN gives 228.41 eV. Part of that difference is the core's own, and alike in all of the element's crystals."]}, "run_times": {"this_property": ["HSE06 single point (6 atoms, 432 k-points): 11 s on 16 vCPUs (AMD EPYC).", "HSE06 ΔSCF core-level binding energy from a ground state and a spin-polarised core-hole run (54 atoms, 48 k-points): 33 min on 32 vCPUs (Intel Xeon).", "r²SCAN single point (6 atoms, 432 k-points): 4 s on 4 vCPUs (AMD EPYC).", "r²SCAN ΔSCF core-level binding energy from a ground state and a spin-polarised core-hole run (54 atoms, 48 k-points): 1.8 min on 16 vCPUs (AMD EPYC).", "Together these used 18 vCPU-hours."]}}